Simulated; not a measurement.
{"formula": "NaPuMoO4(SO4)", "space_group": "I-4", "property": "magnetic ground state among collinear orders", "method": {"name": "r²SCAN", "program": "dft", "known_error": "On compounds of Ce, Yb and the actinides in our tests, it told rightly whether a magnet has a net moment or is an antiferromagnet in 29 of 41, and gave moments to 30 of 43 that have no magnetic order."}, "notes": ["The moments are spins alone, and a site's is that within a sphere whose radius is about 0.4 of its atom's shortest bond.", "The values with spin–orbit coupling rest on a further run, with no atom moved and the spins started along c. All the others leave it out. A small change in an actinide's spin doesn't show that the coupling matters little.", "A partly filled 5f shell has several states in r²SCAN, and a calculation can end in one that is up to 0.1 eV per atom above the lowest, with another gap and another ranking of the magnetic orders.", "The moments on plutonium are the spins alone, without the orbital moment, which opposes the spin and is usually as large or larger. The real moments on plutonium, and their order, may be quite different, or they may vanish. With five 5f electrons plutonium's real moment is about 1 μB at most, and with six it is zero, so a larger spin here doesn't mean a larger real moment.", "r²SCAN puts the filled 5f levels of plutonium too high and the empty ones too low, so the real gap may be much wider than r²SCAN's, as it was by 1.5 to 2 eV in our tests of three dioxides."], "caution": "Some of these results are doubtful; see the notes after them.", "values": {"magnetic_order": "ferromagnetic", "kind_of_order_is_decided_in_this_method": false, "net_moment_μB_per_formula_unit": 5.0, "magnetisation_T": 0.38, "site_moments_μB": {"Pu": 4.44}, "with_spin_orbit": {"sizes_of_spin_moments_μB": {"Pu": 4.25}, "net_spin_moment_μB_per_formula_unit": 4.84}, "without_it_on_the_same_k_points": {"sizes_of_spin_moments_μB": {"Pu": 4.44}, "net_spin_moment_μB_per_formula_unit": 5.0}, "list_of_orders_from_another_structure_or_filling": [{"order": "spins opposed in none of the Pu–Pu pairs at 5.11 Å, none at 5.14 Å and all at 6.86 Å", "energy_meV_per_magnetic_atom": -2.4}, {"order": "spins opposed in none of the Pu–Pu pairs at 5.11 Å, all at 5.14 Å and half at 6.86 Å", "energy_meV_per_magnetic_atom": -2.1}, {"order": "spins opposed in all of the Pu–Pu pairs at 5.11 Å, all at 5.14 Å and half at 6.86 Å", "energy_meV_per_magnetic_atom": -1.6}, {"order": "parallel spins", "energy_meV_per_magnetic_atom": 0}]}, "structure": {"cell": {"a": 5.123, "c": 11.654}, "sites": [["Na", "2a", 0, 0, 0], ["Pu", "2c", 0, 0.5, 0.25], ["Mo", "2b", 0, 0, 0.5], ["S", "2d", 0, 0.5, 0.75], ["O", "8g", 0.126, 0.2601, 0.4164], ["O", "8g", 0.1297, 0.7025, 0.8215]], "relaxed_in": "r²SCAN", "starting_structure": "a calculated one from the Open Quantum Materials Database"}, "ground_state": {"method": "r²SCAN", "program": "dft", "energy_above_hull_meV_per_atom": 4}, "notes_on_the_results": {"notes": ["By their coarse meshes of k-points, the list's energies can be several meV off.", "The runs in the list of orders had another structure, spin state or filling of the orbitals than the ground state, so their energies don't measure the coupling of its spins.", "The magnetic order is undecided, since the lowest states are too close to rank with confidence. One of them has opposed spins and no net moment, and the values are for another.", "This is the lowest state found from 11 collinear starts. The list's distances and energies, per Pu, are from rougher runs with fewer k-points, on one structure close to the final one. With the two compared states relaxed and with the full k-points, the best other state (spins opposed in all of the pairs at 5.11 Å, all at 5.14 Å and half at 6.86 Å) lies 0.3 meV per Pu higher. The gap depends on the order: in r²SCAN and on the same k-points, another state, with opposed spins and no net moment, has a gap that is 0.16 eV wider. The list leaves out further states, from +3.5 up.", "Parallel spins gain 212 meV per Pu on leaving the crystal's symmetry, under which the electrons share a degenerate level's orbitals equally. That comes from filling some of those orbitals rather than others, together with the distortion, and mostly from the filling if the atoms hardly move.", "Spin–orbit coupling, which the search of orders leaves out, splits an f shell's levels by itself, so the real crystal may gain nothing by distorting.", "A distortion to a lower symmetry strains the crystal by up to 0.4% and shifts atoms by up to 0.01 Å, which is averaged out in the structure that is given."]}}